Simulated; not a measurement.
{"formula": "C8H20O4P2Se5", "space_group": "P-1", "property": "electric field gradients and quadrupole couplings", "method": {"name": "r²SCAN+rVV10", "program": "dft", "known_error": "In our tests on 74 crystals, 83 quadrupole couplings of various elements lay typically 10% from the measured ones, and within 25% four times in five, though small ones can be far off."}, "notes": ["The gradients are for atoms at rest. Vzz is the tensor's principal value of largest size. A coupling is the size of eQVzz/h, for the isotope's tabulated quadrupole moment Q (Stone, IAEA, INDC(NDS)-0833, 2021). A site's number counts its element's sites in the structure's order.", "Our tests had no ²H. Where water or a CH₃, NH₃ or NH₄ group turns, a measured coupling is an average, and can be far smaller.", "The remaining notes are on the crystal's structure and ground state.", "In a crystal of molecules, the gap in r²SCAN+rVV10 was typically 35 to 45% narrower than by G₀W₀ in our tests."], "structure": {"cell": {"a": 8.26, "b": 10.846, "c": 12.369, "alpha": 115.03, "beta": 108.78, "gamma": 91.29}, "sites": [["C", "2i", 0.0643, 0.4141, 0.3516], ["C", "2i", 0.0946, 0.0557, 0.8163], ["C", "2i", 0.1814, 0.0928, 0.956], ["C", "2i", 0.2471, 0.3922, 0.3635], ["C", "2i", 0.3328, 0.8045, 0.0561], ["C", "2i", 0.3728, 0.4664, 0.7949], ["C", "2i", 0.402, 0.9061, 0.1962], ["C", "2i", 0.4346, 0.4794, 0.1404], ["H", "2i", 0.0113, 0.3612, 0.3941], ["H", "2i", 0.037, 0.923, 0.2064], ["H", "2i", -0.0193, 0.376, 0.2512], ["H", "2i", 0.065, 0.5246, 0.4018], ["H", "2i", 0.0912, 0.9474, 0.7545], ["H", "2i", 0.1165, 0.0226, 0.978], ["H", "2i", 0.1733, 0.1986, 0.0167], ["H", "2i", 0.1931, 0.7672, 0.0218], ["H", "2i", 0.3181, 0.0826, 0.9794], ["H", "2i", 0.331, 0.4256, 0.4634], ["H", "2i", 0.3051, 0.446, 0.3238], ["H", "2i", 0.2978, 0.539, 0.8407], ["H", "2i", 0.3263, 0.441, 0.6932], ["H", "2i", 0.3584, 0.85, -0.0017], ["H", "2i", 0.3634, 0.5538, 0.1885], ["H", "2i", 0.3891, 0.4583, 0.0401], ["H", "2i", 0.376, 0.8605, 0.2541], ["H", "2i", 0.4063, 0.383, 0.1444], ["H", "2i", 0.3989, 0.7163, 0.0444], ["H", "2i", 0.4588, 0.0553, 0.7683], ["P", "2i", 0.1473, 0.2619, 0.7575], ["P", "2i", 0.4045, 0.1756, 0.3149], ["O", "2i", 0.1975, 0.1342, 0.782], ["O", "2i", 0.2381, 0.2441, 0.2901], ["O", "2i", 0.3099, 0.0224, 0.2141], ["O", "2i", 0.3407, 0.34, 0.8052], ["Se", "2i", 0.0232, 0.6283, 0.1642], ["Se", "2i", 0.043, 0.1917, 0.5436], ["Se", "2i", 0.2486, 0.0507, 0.4955], ["Se", "2i", 0.3714, 0.7442, 0.6945], ["Se", "2i", 0.4844, 0.1969, 0.515]], "relaxed_in": "r²SCAN+rVV10", "starting_structure": "a measured one from the Crystallography Open Database"}, "values": {"sites": {"C1": {"Vzz_1e21_V_per_m2": 0.82, "asymmetry": 0.12}, "C2": {"Vzz_1e21_V_per_m2": 5.8, "asymmetry": 0.13}, "C3": {"Vzz_1e21_V_per_m2": 0.64, "asymmetry": 0.11}, "C4": {"Vzz_1e21_V_per_m2": 5.45, "asymmetry": 0.07}, "C5": {"Vzz_1e21_V_per_m2": 0.76, "asymmetry": 0.02}, "C6": {"Vzz_1e21_V_per_m2": 5.38, "asymmetry": 0.07}, "C7": {"Vzz_1e21_V_per_m2": 5.67, "asymmetry": 0.13}, "C8": {"Vzz_1e21_V_per_m2": 0.84, "asymmetry": 0.1}, "H1": {"Vzz_1e21_V_per_m2": 2.79, "asymmetry": 0.03, "isotope": "2H", "quadrupole_coupling_size_MHz": 0.193, "highest_NQR_line_MHz": 0.146}, "H2": {"Vzz_1e21_V_per_m2": 2.68, "asymmetry": 0.09, "isotope": "2H", "quadrupole_coupling_size_MHz": 0.185, "highest_NQR_line_MHz": 0.143}, "H3": {"Vzz_1e21_V_per_m2": 2.81, "asymmetry": 0.04, "isotope": "2H", "quadrupole_coupling_size_MHz": 0.194, "highest_NQR_line_MHz": 0.147}, "H4": {"Vzz_1e21_V_per_m2": 2.81, "asymmetry": 0.03, "isotope": "2H", "quadrupole_coupling_size_MHz": 0.194, "highest_NQR_line_MHz": 0.147}, "H5": {"Vzz_1e21_V_per_m2": 2.7, "asymmetry": 0.08, "isotope": "2H", "quadrupole_coupling_size_MHz": 0.187, "highest_NQR_line_MHz": 0.144}, "H6": {"Vzz_1e21_V_per_m2": 2.82, "asymmetry": 0.02, "isotope": "2H", "quadrupole_coupling_size_MHz": 0.195, "highest_NQR_line_MHz": 0.147}, "H7": {"Vzz_1e21_V_per_m2": 2.8, "asymmetry": 0.02, "isotope": "2H", "quadrupole_coupling_size_MHz": 0.194, "highest_NQR_line_MHz": 0.146}, "H8": {"Vzz_1e21_V_per_m2": 2.78, "asymmetry": 0.03, "isotope": "2H", "quadrupole_coupling_size_MHz": 0.192, "highest_NQR_line_MHz": 0.146}, "H9": {"Vzz_1e21_V_per_m2": 2.8, "asymmetry": 0.02, "isotope": "2H", "quadrupole_coupling_size_MHz": 0.194, "highest_NQR_line_MHz": 0.146}, "H10": {"Vzz_1e21_V_per_m2": 2.63, "asymmetry": 0.08, "isotope": "2H", "quadrupole_coupling_size_MHz": 0.182, "highest_NQR_line_MHz": 0.14}, "H11": {"Vzz_1e21_V_per_m2": 2.68, "asymmetry": 0.08, "isotope": "2H", "quadrupole_coupling_size_MHz": 0.186, "highest_NQR_line_MHz": 0.143}, "H12": {"Vzz_1e21_V_per_m2": 2.65, "asymmetry": 0.07, "isotope": "2H", "quadrupole_coupling_size_MHz": 0.183, "highest_NQR_line_MHz": 0.141}, "H13": {"Vzz_1e21_V_per_m2": 2.65, "asymmetry": 0.08, "isotope": "2H", "quadrupole_coupling_size_MHz": 0.183, "highest_NQR_line_MHz": 0.141}, "H14": {"Vzz_1e21_V_per_m2": 2.79, "asymmetry": 0.03, "isotope": "2H", "quadrupole_coupling_size_MHz": 0.193, "highest_NQR_line_MHz": 0.146}, "H15": {"Vzz_1e21_V_per_m2": 2.78, "asymmetry": 0.03, "isotope": "2H", "quadrupole_coupling_size_MHz": 0.192, "highest_NQR_line_MHz": 0.146}, "H16": {"Vzz_1e21_V_per_m2": 2.8, "asymmetry": 0.03, "isotope": "2H", "quadrupole_coupling_size_MHz": 0.194, "highest_NQR_line_MHz": 0.147}, "H17": {"Vzz_1e21_V_per_m2": 2.68, "asymmetry": 0.09, "isotope": "2H", "quadrupole_coupling_size_MHz": 0.185, "highest_NQR_line_MHz": 0.143}, "H18": {"Vzz_1e21_V_per_m2": 2.79, "asymmetry": 0.02, "isotope": "2H", "quadrupole_coupling_size_MHz": 0.193, "highest_NQR_line_MHz": 0.146}, "H19": {"Vzz_1e21_V_per_m2": 2.8, "asymmetry": 0.03, "isotope": "2H", "quadrupole_coupling_size_MHz": 0.194, "highest_NQR_line_MHz": 0.147}, "H20": {"Vzz_1e21_V_per_m2": 2.62, "asymmetry": 0.09, "isotope": "2H", "quadrupole_coupling_size_MHz": 0.181, "highest_NQR_line_MHz": 0.14}, "P1": {"Vzz_1e21_V_per_m2": -3.27, "asymmetry": 0.27}, "P2": {"Vzz_1e21_V_per_m2": -3.37, "asymmetry": 0.06}, "O1": {"Vzz_1e21_V_per_m2": 15.2, "asymmetry": 0.56, "Vzz_axis": "at 24° to its shortest bond (to C)", "isotope": "17O", "quadrupole_coupling_size_MHz": 9.41, "highest_NQR_line_MHz": 2.68}, "O2": {"Vzz_1e21_V_per_m2": 14.7, "asymmetry": 0.73, "Vzz_axis": "at 24° to its shortest bond (to C)", "isotope": "17O", "quadrupole_coupling_size_MHz": 9.09, "highest_NQR_line_MHz": 2.51}, "O3": {"Vzz_1e21_V_per_m2": 14.6, "asymmetry": 0.7, "Vzz_axis": "at 25° to its shortest bond (to C)", "isotope": "17O", "quadrupole_coupling_size_MHz": 9.07, "highest_NQR_line_MHz": 2.52}, "O4": {"Vzz_1e21_V_per_m2": 14.6, "asymmetry": 0.74, "Vzz_axis": "at 24° to its shortest bond (to C)", "isotope": "17O", "quadrupole_coupling_size_MHz": 9.01, "highest_NQR_line_MHz": 2.49}, "Se1": {"Vzz_1e21_V_per_m2": 44.3, "asymmetry": 0.03}, "Se2": {"Vzz_1e21_V_per_m2": -48.4, "asymmetry": 0.68}, "Se3": {"Vzz_1e21_V_per_m2": -69.3, "asymmetry": 0.3}, "Se4": {"Vzz_1e21_V_per_m2": 43.5, "asymmetry": 0.09}, "Se5": {"Vzz_1e21_V_per_m2": -47.4, "asymmetry": 0.67}}}, "ground_state": {"method": "r²SCAN+rVV10", "program": "dft", "energy_above_hull_meV_per_atom": 106, "magnetic_order": "none"}, "notes_on_the_results": {"notes": ["By Löwdin's projections, O1's p orbital along the axis of Vzz holds 1.35 electrons, and the two across it 1.77 each on average; O2's p orbital along the axis of Vzz holds 1.35 electrons, and the two across it 1.76 each on average; O3's p orbital along the axis of Vzz holds 1.35 electrons, and the two across it 1.76 each on average. These counts move charge from anions to cations, so they compare only between sites with like neighbours, and to about 0.03 electron. In our tests such counts followed large changes of a gradient, but not always those of about 10%."]}, "run_times": {"this_property": ["r²SCAN+rVV10 single point with electric field gradients (78 atoms, 45 k-points): 80 s on 16 vCPUs (Intel Xeon).", "r²SCAN+rVV10 single point (78 atoms, 45 k-points): 88 s on 16 vCPUs (Intel Xeon).", "Together these used 45 vCPU-minutes."]}}